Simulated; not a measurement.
{"formula": "AlTe", "space_group": "Fmm2", "property": "orbital make-up of the electronic states", "method": {"name": "r²SCAN+rVV10, with Löwdin's projections of the states", "program": "our DFT code", "known_error": "In our tests on 61 crystals, our DFT code and VASP agreed within 0.05 eV on a centre and 1 point on a share nine times in ten, but another choice of orbitals often changes a share by 10 to 60% of itself, and typically moves a centre by 0.1 eV, or by 0.3 for an early metal's d and 0.7 for a metal's p."}, "notes": ["Our DFT code projects the states on free atoms' orbitals, made orthogonal by Löwdin's method, and our own script averages over energy, so counts and shares are approximate.", "A shell's centre is the mean energy of the middle 80% of its filled states, over all its element's atoms, and its marks are the means around their 10% and 90% points. Its count includes its share of the bonds, so a formally empty shell has one too.", "Energies are from the valence-band top, and states are counted down to −17 eV. A shell may have gaps between its marks, so its centre is a mean and needn't be a level. Weight in a distant band can pull a mark far out, and the centre too.", "The shares of the highest filled and the lowest empty state are means over any states that are degenerate with them. Those within 0.3 eV can differ, since a flatter band nearby can outweigh that state.", "The rest of the states lies in shells that aren't named, such as most elements' outer s, or in no orbital, as between the atoms.", "These states are calculated without spin–orbit coupling, which would split Te 5p.", "The remaining notes are on the crystal's structure and ground state.", "Without spin–orbit coupling, a narrow gap in r²SCAN+rVV10 of a compound of Sb, Te, Hg or Tl can be too wide as well as too narrow."], "structure": {"cell": {"a": 4.092, "b": 17.608, "c": 7.044}, "sites": [["Al", "8c", 0, 0.0728, 0], ["Te", "8c", 0, 0.1448, 0.3341]], "relaxed_in": "r²SCAN+rVV10", "starting_structure": "a calculated one from the Alexandria database"}, "values": {"filled_shells": {"Al 3p": {"electrons_per_atom": 1.9, "centre_eV": null, "lower_mark_eV": null, "upper_mark_eV": -1.4}, "Te 5s": {"electrons_per_atom": 1.7, "centre_eV": -11.49, "lower_mark_eV": -12.3, "upper_mark_eV": -7.1}, "Te 5p": {"electrons_per_atom": 4.3, "centre_eV": -3.0, "lower_mark_eV": -5.7, "upper_mark_eV": -1.4}}, "shares_within_0.3_eV_of_the_valence_band_top_percent": {"Te 5p": 66, "Al 3p": 23, "Te 5s": 1, "the rest": 10}, "shares_within_0.3_eV_of_the_conduction_band_bottom_percent": {"Al 3p": 50, "Te 5p": 26, "Te 5s": 7, "the rest": 17}, "shares_of_the_highest_filled_state_percent": {"Te 5p": 70, "Al 3p": 19, "Te 5s": 1, "the rest": 10}, "shares_of_the_lowest_empty_state_percent": {"Al 3p": 51, "Te 5p": 19, "Te 5s": 12, "the rest": 17}}, "ground_state": {"method": "r²SCAN+rVV10", "program": "our DFT code", "energy_above_hull_meV_per_atom": 6, "magnetic_order": "none"}, "notes_on_the_results": {"notes": ["Part of Al 3p lies far down, among the s bands, which pull its lower mark down to −11.6 eV, and can pull its centre too, which comes out at −4.10 eV, so neither is given as a value.", "The remaining notes are on the crystal's structure and ground state.", "The crystal's relaxation began in space group C2 with 4 atoms in the primitive cell, and ended within 0.03 Å of the higher symmetry of space group Fmm2."]}, "run_times": {"this_property": ["Our DFT code, r²SCAN+rVV10 single point with density of states (4 atoms, 7×7×7 k-mesh, 16×16×16 k-mesh for the density of states): 14 s on 16 vCPUs (AMD EPYC)."]}}